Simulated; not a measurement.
{"material": "amorphous SiO₂/largely crystalline HfO₂ with an oxide layer of 75% Sn and 25% Mo", "family": "dipole layers between amorphous silica and largely crystalline hafnia", "design": {"dopant": "Sn", "codopant": "Mo", "share": 25}, "added_cations_1e14_per_cm2": {"Mo": 1.81, "Sn": 5.44}, "method": "Learned potentials made this structure. NEP89 quenched the two films, and PET-MAD relaxed them, and then, with every mass set to 25 u, melted the middle of the stack at 5000 K, held it at 3200 K for 4.5 ps, cooled it to 1400 K in 9 ps and then to 100 K, and relaxed it. r²SCAN at 500 eV (PAW, Γ point, dipole correction) then relaxed it for up to 12 steps, towards 0.12 eV/Å. Atoms tagged 0 stayed where the potentials put them, and those tagged 2 moved as one body. The undoped stacks' and crystalline oxides' values were calculated beforehand in the DFT code, with the same PAW files. A threshold shift is the vacuum step of a blank, which is the same stack with a layer of HfO₂, less this stack's.", "check_against_measurements": "This method missed its check: for six elements, differences between mean shifts were 0.32 V off, where 0.25 was allowed and predicting no change gives 0.44. That supports a large change's direction, and not its size. The other quantities are unchecked. No measured shift was compared for Mo. No measured shift was compared for Sn.", "limits": "There is no silicon channel, gate metal or fixed charge, and the layer was put at the interface by hand. The potentials have no explicit long-range electrostatics. PET-MAD's energies favour large dipoles more than r²SCAN's do, so it probably exaggerates differences between layers. The slab's free faces can set its gap. The melt's height is fixed by an assumed volume for each oxide, which the added thickness mostly repeats.", "note": "This is one small glass. Its step scatters from glass to glass by 0.6 to 1.2 V, depending on the layer, so only the mean of many is a prediction. A state's shares are as the DFT code divides it among the atoms, and another division would give other shares.", "zero_of_the_shifts": "The blank only adds HfO₂ to HfO₂, which should shift nothing, yet its vacuum step lies 0.26 ± 0.05 V from that of the stack with no layer, for an unknown cause. So the zero of these shifts is unsure by about that much, and those from the blank were mostly more negative than the measured ones. This layer's mean shift is negative from the blank and positive from the stack with no layer, so the calculation doesn't show which way it moves a threshold.", "threshold_shift_of_all_cells_V": {"mean": -0.128, "standard_error": 0.074, "cells": 120, "mean_from_the_stack_with_no_layer": 0.146}, "r2SCAN": {"vacuum_step_hafnia_less_silica_eV": -1.095, "slab_gap_eV": 2.677, "highest_filled_state_shares": {"O": 0.96, "Si": 0.0, "Hf": 0.02, "Mo": 0.0, "Sn": 0.02}, "lowest_empty_state_shares": {"O": 0.51, "Si": 0.02, "Hf": 0.04, "Mo": 0.19, "Sn": 0.24}, "threshold_shift_V": -0.545, "largest_force_left_eV_per_angstrom": 0.133, "dopants": {"Mo": {"effective_coordination_number": 3.77, "oxygen_bond_angstrom": 1.766, "share_of_its_oxygens_on_Si": 0.25, "share_of_its_oxygens_on_Hf": 0.38}, "Sn": {"effective_coordination_number": 4.6, "oxygen_bond_angstrom": 1.994, "share_of_its_oxygens_on_Si": 0.21, "share_of_its_oxygens_on_Hf": 0.67}}, "Si_O_Si_bridges": 44, "oxygens_on_one_Si": 8, "O_O_bonds": 0}, "HSE06_on_that_structure": {"vacuum_step_hafnia_less_silica_eV": -1.158, "slab_gap_eV": 3.792}, "structure_from_the_learned_potentials": {"cell_angstrom": [10.5, 10.5, 30.0], "elements": "O O Si O Si O Si O O O O Si O Si O O Si O O O O O O Si O O O O Si O O O Si Si Si O O Si O O Si O Si O O Si Si O O Si O Si Si O Si Si O O O O O O O O O O O Si O O Si Si O O Hf Hf O O O Hf Hf O O O O Hf Hf O Hf O Hf Hf O O O O O O O Hf Hf O O O O O O O O O Hf Hf O O O Hf Hf O O Hf O Hf O O O O Hf O Hf Hf O Hf Hf O O O O O Hf O Hf O O O O O O O O O Mo O Sn O O O Sn O O Sn Sn Mo O Sn Sn O O O O O", "tags": "00001100111011010101000000110000100001011011001110101111010001100100101011122122111212212221211121221111211112211212122221222111222112221212122111111111111111111111111111", "positions_angstrom": [[2.664, 7.051, 7.7], [5.564, 3.476, 8.172], [6.219, 0.589, 7.202], [2.446, 10.055, 9.112], [6.825, 6.577, 11.859], [7.121, 10.067, 10.588], [6.163, 3.412, 6.671], [1.375, 8.033, 5.668], [7.314, 8.078, 12.288], [6.788, 6.541, 10.237], [1.292, 3.611, 17.235], [8.824, 4.387, 7.489], [5.256, 6.451, 12.274], [5.218, 2.717, 11.735], [7.292, 1.156, 8.314], [0.492, 5.47, 11.393], [5.41, 6.345, 6.178], [3.918, 7.101, 10.061], [6.736, 7.254, 5.868], [0.4, 9.95, 10.568], [0.376, 8.959, 7.919], [8.032, 5.595, 8.169], [9.531, 3.603, 8.73], [0.558, 3.048, 8.752], [3.46, 4.846, 8.75], [6.916, 9.828, 6.467], [4.146, 1.729, 12.462], [6.236, 1.909, 10.775], [0.179, 8.973, 6.321], [4.008, 6.889, 5.484], [3.392, 2.081, 8.772], [5.607, 4.732, 5.854], [0.928, 3.923, 11.628], [7.649, 8.38, 6.659], [3.836, 6.4, 8.627], [9.908, 4.815, 6.349], [5.872, 1.86, 6.205], [0.297, 9.65, 12.174], [5.21, 6.528, 7.776], [1.295, 7.655, 9.992], [9.233, 1.741, 12.171], [7.77, 8.082, 8.27], [4.194, 7.492, 11.596], [9.321, 6.978, 10.079], [9.162, 8.438, 6.022], [3.307, 0.58, 8.15], [7.988, 6.807, 9.207], [8.094, 2.166, 13.233], [10.275, 2.988, 12.294], [0.934, 4.253, 6.243], [2.197, 3.992, 12.601], [4.21, 3.451, 9.036], [7.361, 1.07, 9.982], [6.453, 10.261, 13.306], [1.134, 9.147, 9.343], [6.44, 9.394, 11.893], [0.987, 2.714, 5.622], [4.482, 3.634, 10.627], [1.383, 4.032, 7.773], [1.86, 5.415, 5.61], [4.829, 0.07, 7.898], [1.204, 3.161, 10.214], [8.763, 1.62, 10.603], [2.594, 0.757, 6.694], [7.766, 3.491, 6.69], [5.801, 3.634, 12.952], [0.278, 0.039, 5.814], [2.464, 6.873, 6.08], [4.912, 8.962, 11.576], [0.528, 1.597, 8.003], [0.167, 6.982, 10.955], [1.073, 1.298, 6.473], [4.748, 3.379, 20.772], [7.853, 5.509, 12.445], [8.398, 5.103, 20.515], [2.506, 8.659, 24.096], [1.035, 8.662, 22.702], [5.486, 8.8, 18.882], [9.006, 8.67, 22.495], [2.508, 1.657, 24.095], [9.003, 8.812, 20.296], [10.296, 10.469, 20.768], [2.686, 10.179, 19.868], [1.36, 10.411, 24.516], [5.105, 1.345, 18.776], [2.507, 5.155, 24.093], [10.423, 3.409, 22.98], [7.814, 7.142, 20.074], [7.76, 5.161, 24.08], [3.805, 6.908, 24.465], [5.17, 6.91, 22.99], [3.863, 1.503, 20.368], [3.803, 10.408, 24.471], [10.189, 6.841, 20.804], [6.509, 5.143, 19.561], [7.679, 10.348, 20.482], [9.006, 1.66, 22.498], [4.514, 6.318, 18.339], [1.038, 5.158, 22.697], [5.167, 10.41, 22.992], [0.694, 3.443, 19.12], [0.15, 8.674, 18.883], [4.962, 10.401, 20.966], [1.58, 1.694, 14.632], [3.752, 8.664, 22.51], [8.255, 9.24, 18.283], [1.936, 4.982, 19.677], [2.136, 2.083, 19.498], [2.432, 0.774, 17.136], [6.282, 8.661, 22.696], [5.171, 3.409, 22.989], [1.527, 10.428, 15.42], [10.091, 3.427, 20.892], [6.284, 1.658, 22.703], [7.729, 6.935, 17.133], [10.425, 6.91, 22.978], [3.978, 8.659, 20.372], [9.057, 6.913, 24.448], [6.614, 10.408, 24.514], [7.759, 8.661, 24.081], [9.01, 5.162, 22.495], [3.978, 5.266, 19.927], [1.36, 3.41, 24.516], [9.055, 10.412, 24.458], [3.756, 1.656, 22.509], [7.568, 3.242, 20.532], [1.053, 0.2, 18.802], [8.813, 4.744, 15.009], [7.761, 1.659, 24.086], [10.422, 10.412, 22.983], [3.804, 3.405, 24.465], [9.558, 8.48, 16.902], [8.801, 1.603, 20.359], [6.284, 5.161, 22.695], [6.615, 3.413, 24.511], [1.362, 6.907, 24.511], [4.915, 6.884, 20.901], [9.054, 3.411, 24.451], [0.821, 6.691, 19.18], [3.756, 5.156, 22.509], [6.275, 3.206, 18.804], [1.038, 1.661, 22.7], [6.616, 6.912, 24.509], [8.37, 9.075, 15.305], [10.367, 6.64, 17.236], [2.086, 6.262, 14.798], [0.008, 7.996, 12.256], [6.232, 10.454, 16.454], [7.624, 1.641, 18.611], [2.503, 7.454, 19.77], [6.673, 9.5, 15.016], [9.573, 4.874, 18.82], [7.61, 4.005, 13.662], [5.795, 8.07, 15.074], [1.507, 9.813, 13.234], [10.179, 1.687, 18.84], [3.023, 2.67, 13.763], [4.006, 3.049, 15.406], [0.481, 8.437, 15.115], [6.605, 10.442, 18.596], [6.348, 6.961, 18.619], [1.989, 7.825, 14.192], [0.17, 10.214, 16.895], [8.726, 5.205, 16.922], [3.043, 2.733, 17.084], [2.867, 7.53, 12.52], [4.248, 3.714, 18.322], [9.697, 0.254, 12.651], [7.217, 3.975, 17.253], [3.021, 8.921, 15.17]]}, "structure_after_r2SCAN": {"cell_angstrom": [10.5, 10.5, 30.0], "elements": "O O Si O Si O Si O O O O Si O Si O O Si O O O O O O Si O O O O Si O O O Si Si Si O O Si O O Si O Si O O Si Si O O Si O Si Si O Si Si O O O O O O O O O O O Si O O Si Si O O Hf Hf O O O Hf Hf O O O O Hf Hf O Hf O Hf Hf O O O O O O O Hf Hf O O O O O O O O O Hf Hf O O O Hf Hf O O Hf O Hf O O O O Hf O Hf Hf O Hf Hf O O O O O Hf O Hf O O O O O O O O O Mo O Sn O O O Sn O O Sn Sn Mo O Sn Sn O O O O O", "tags": "00001100111011010101000000110000100001011011001110101111010001100100101011122122111212212221211121221111211112211212122221222111222112221212122111111111111111111111111111", "positions_angstrom": [[2.664, 7.051, 7.7], [5.564, 3.476, 8.172], [6.219, 0.589, 7.202], [2.446, 10.055, 9.112], [6.762, 6.5, 11.818], [6.991, 10.017, 10.529], [6.163, 3.412, 6.671], [1.375, 8.033, 5.668], [7.222, 8.015, 12.26], [6.735, 6.532, 10.198], [1.175, 3.395, 17.009], [8.824, 4.387, 7.489], [5.2, 6.344, 12.233], [5.202, 2.643, 11.662], [7.292, 1.156, 8.314], [0.453, 5.456, 11.395], [5.41, 6.345, 6.178], [3.87, 7.098, 10.054], [6.736, 7.254, 5.868], [0.417, 9.959, 10.561], [0.376, 8.959, 7.919], [8.032, 5.595, 8.169], [9.531, 3.603, 8.73], [0.558, 3.048, 8.752], [3.46, 4.846, 8.75], [6.916, 9.828, 6.467], [4.096, 1.604, 12.259], [6.279, 1.929, 10.714], [0.179, 8.973, 6.321], [4.008, 6.889, 5.484], [3.392, 2.081, 8.772], [5.607, 4.732, 5.854], [0.873, 3.907, 11.619], [7.649, 8.38, 6.659], [3.836, 6.4, 8.627], [9.908, 4.815, 6.349], [5.872, 1.86, 6.205], [0.28, 9.579, 12.146], [5.21, 6.528, 7.776], [1.26, 7.644, 9.992], [9.227, 1.662, 12.133], [7.77, 8.082, 8.27], [4.13, 7.392, 11.604], [9.29, 6.911, 10.045], [9.162, 8.438, 6.022], [3.307, 0.58, 8.15], [7.955, 6.798, 9.194], [8.021, 2.055, 13.119], [10.218, 2.95, 12.249], [0.934, 4.253, 6.243], [2.138, 3.965, 12.606], [4.21, 3.451, 9.036], [7.358, 1.012, 9.958], [6.407, 10.204, 13.232], [1.133, 9.143, 9.342], [6.344, 9.327, 11.835], [0.987, 2.714, 5.622], [4.489, 3.639, 10.618], [1.383, 4.032, 7.773], [1.86, 5.415, 5.61], [4.829, 0.07, 7.898], [1.199, 3.154, 10.212], [8.789, 1.47, 10.565], [2.594, 0.757, 6.694], [7.766, 3.491, 6.69], [5.699, 3.494, 12.959], [0.278, 0.039, 5.814], [2.464, 6.873, 6.08], [4.803, 8.88, 11.63], [0.528, 1.597, 8.003], [0.114, 6.963, 10.934], [1.073, 1.298, 6.473], [4.666, 2.999, 20.504], [7.754, 5.397, 12.387], [8.273, 4.744, 20.238], [2.398, 8.275, 23.795], [0.928, 8.278, 22.401], [5.388, 8.428, 18.584], [8.899, 8.286, 22.194], [2.4, 1.274, 23.794], [8.913, 8.423, 20.015], [10.202, 10.101, 20.462], [2.622, 9.823, 19.545], [1.253, 10.027, 24.215], [5.042, 0.98, 18.493], [2.399, 4.772, 23.792], [10.316, 3.025, 22.679], [7.688, 6.775, 19.794], [7.653, 4.777, 23.779], [3.697, 6.524, 24.164], [5.062, 6.526, 22.689], [3.775, 1.136, 20.07], [3.696, 10.025, 24.17], [10.08, 6.468, 20.509], [6.409, 4.759, 19.239], [7.588, 9.973, 20.215], [8.899, 1.276, 22.197], [4.37, 5.955, 18.084], [0.931, 4.774, 22.396], [5.06, 10.026, 22.691], [0.606, 3.083, 18.897], [0.06, 8.308, 18.612], [4.868, 10.022, 20.66], [1.61, 1.603, 14.54], [3.645, 8.28, 22.209], [8.183, 8.885, 18.022], [1.847, 4.623, 19.456], [1.988, 1.722, 19.35], [2.322, 0.578, 16.953], [6.174, 8.277, 22.395], [5.063, 3.025, 22.688], [1.488, 10.274, 15.203], [9.965, 3.053, 20.608], [6.177, 1.274, 22.402], [7.599, 6.573, 16.882], [10.318, 6.526, 22.677], [3.876, 8.283, 20.072], [8.95, 6.529, 24.147], [6.506, 10.024, 24.213], [7.652, 8.277, 23.78], [8.902, 4.778, 22.194], [3.885, 4.863, 19.68], [1.252, 3.026, 24.215], [8.948, 10.029, 24.157], [3.649, 1.273, 22.208], [7.462, 2.871, 20.202], [0.953, -0.149, 18.565], [8.882, 4.515, 14.812], [7.654, 1.275, 23.784], [10.314, 10.029, 22.682], [3.697, 3.021, 24.164], [9.495, 8.139, 16.67], [8.705, 1.244, 20.06], [6.177, 4.777, 22.394], [6.507, 3.029, 24.21], [1.255, 6.523, 24.21], [4.83, 6.512, 20.602], [8.947, 3.027, 24.15], [0.741, 6.319, 18.906], [3.648, 4.772, 22.208], [6.206, 2.828, 18.465], [0.93, 1.277, 22.4], [6.508, 6.528, 24.208], [8.374, 8.72, 15.047], [10.262, 6.288, 16.99], [2.776, 6.161, 15.113], [-0.165, 7.994, 12.166], [6.226, 10.113, 16.244], [7.546, 1.258, 18.311], [2.373, 7.124, 19.511], [6.671, 9.206, 14.8], [9.469, 4.51, 18.572], [7.525, 3.871, 13.592], [5.719, 7.818, 14.785], [1.508, 9.69, 13.181], [10.083, 1.345, 18.538], [3.024, 2.549, 13.591], [4.015, 2.874, 15.228], [0.64, 7.928, 14.952], [6.514, 10.064, 18.371], [6.208, 6.583, 18.345], [2.287, 7.567, 14.339], [0.125, 9.854, 16.617], [8.658, 4.878, 16.713], [2.904, 2.513, 16.792], [2.795, 7.322, 12.524], [4.14, 3.334, 18.102], [9.729, 0.214, 12.679], [7.149, 3.604, 16.9], [3.104, 8.946, 15.156]]}, "run_times": ["melt and quench of 2 cells with the learned potential PET-MAD, 64 runs (170 atoms): 3,435 to 5,877 s each on 4 vCPUs (AMD EPYC, Intel Xeon).", "r²SCAN relaxation, 128 runs (170 atoms): 149 to 1,060 s each on 16 vCPUs (AMD EPYC, Intel Xeon).", "HSE06 single point, 3 runs (170 atoms): 478 to 799 s each on 16 vCPUs (AMD EPYC, Intel Xeon)."]}